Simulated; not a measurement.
{"material": "amorphous Al₄₀Si₃₀Y₃₀ oxide", "nominal_atomic_percent": {"Al": 15.09, "O": 62.26, "Si": 11.32, "Y": 11.32}, "how_its_cells_were_made": "The learned potential PET-MAD-S 1.6 cooled 6 melts of about 98 atoms (starting temperature 3700 to 4100 K) at 82 to 91 K/ps, with its pressure corrected to DFT's, to 45% of their starting temperature, and then to 300 K in a few ps. VASP, in r²SCAN+rVV10 without spin, then relaxed each glass's atoms and volume at 0 K. Springs kept the hot anions from pairing. So fast a quench leaves more disorder than a real glass has, and the composition may really crystallise or unmix.", "cell": "Number 5 of 6. One cell's values scatter about the glass's.", "atoms_in_the_cell": {"Al": 14, "O": 61, "Si": 11, "Y": 12}, "structure": {"method": "A learned potential's quench, last relaxed in r²SCAN+rVV10 by our DFT code.", "cubic_cell_side_angstrom": 10.629, "positions_angstrom": {"Al": [[4.33, 7.34, 4.75], [7.35, 3.99, 9.84], [8.41, 6.84, 8.96], [4.72, 1.9, 5.2], [4.71, 6.5, 7.37], [5.15, 0.93, 7.86], [7.27, 1.32, 1.11], [2.37, 9.01, 4.05], [4.95, 7.31, 0.02], [2.34, 6.77, 2.08], [6.39, 3.83, 6.82], [9.07, 2.89, 7.33], [10.45, 8.77, 2.47], [2.24, 8.7, 0.21]], "O": [[10.53, 3.93, 7.43], [1.78, 8.16, 9.3], [5.73, 8.92, 0.15], [5.51, 1.5, 1.06], [10.12, 3.52, 2.09], [9.27, 9.9, 7.26], [4.26, 8.84, 3.77], [9.34, 2.33, 5.68], [2.51, 7.22, 3.83], [7.63, 3.59, 8.09], [3.13, 10.16, 0.42], [7.78, 7.46, 4.98], [4.31, 3.6, 4.83], [1.27, 8.31, 1.62], [5.19, 4.83, 7.49], [8.02, 5.37, 2.63], [2.74, 3.82, 6.97], [0.98, 5.7, 1.86], [5.72, 6.39, 1.32], [7.95, 2.71, 0.29], [5.82, 2.18, 6.58], [9.38, 1.62, 8.51], [5.33, 7.69, 6.28], [3.41, 10.56, 8.03], [7.58, 8.4, 9.04], [5.64, 3.9, 10.3], [6.36, 10.51, 8.61], [0.41, 8.75, 4.21], [3.14, 1.2, 5.68], [7.73, 10.47, 5.0], [1.83, 4.45, 4.67], [3.43, 7.55, 0.86], [8.15, 6.51, 7.27], [5.11, 10.41, 6.32], [0.41, 0.12, 9.55], [5.46, 1.03, 3.87], [1.53, 2.95, 9.28], [3.48, 6.1, 5.95], [5.37, 6.22, 3.82], [7.28, 4.67, 5.54], [0.66, 0.66, 6.91], [3.43, 5.32, 2.27], [10.03, 4.11, 10.0], [4.35, 2.11, 8.88], [2.62, 9.16, 5.79], [7.83, 10.58, 0.17], [7.8, 5.66, 10.08], [0.8, 1.7, 3.97], [7.8, 1.5, 2.84], [10.05, 6.95, 9.54], [6.7, 9.75, 2.67], [0.6, 7.14, 7.15], [9.58, 5.5, 5.05], [3.41, 3.11, 0.69], [4.51, 6.68, 9.08], [1.33, 1.64, 1.34], [10.31, 10.54, 2.46], [9.17, 7.76, 1.97], [5.53, 3.85, 2.27], [1.52, 5.51, 9.0], [2.36, 10.48, 3.05]], "Si": [[0.56, 4.18, 8.9], [6.9, 9.63, 9.87], [5.0, 3.06, 0.92], [1.06, 0.76, 2.67], [6.94, 0.35, 3.69], [5.03, 5.41, 2.45], [0.83, 7.04, 8.72], [8.19, 6.06, 5.71], [3.23, 4.51, 5.59], [10.25, 0.26, 8.13], [3.46, 10.36, 6.43]], "Y": [[1.73, 3.75, 2.37], [3.69, 4.14, 9.05], [8.64, 3.64, 3.69], [0.81, 6.59, 5.18], [1.19, 2.56, 5.99], [9.55, 5.62, 1.09], [9.92, 0.03, 5.19], [2.59, 1.07, 9.74], [10.07, 2.01, 0.11], [4.54, 10.15, 2.07], [7.05, 9.07, 6.71], [7.24, 7.43, 2.83]]}}, "density": {"method": "The volume that VASP's r²SCAN+rVV10 gave after the learned potential's quench.", "known_error": "It was 4% from the measured density (root mean square) in 45 oxide glasses and dense films.", "g_per_cm3": 3.77}, "thermal_conductivity": {"method": "Calculated by the harmonic theory of Allen and Feldman, in r²SCAN+rVV10 without spin, by our plane-wave PAW DFT code. That relaxed the cell's atoms again at its volume, to 0.003 eV/Å, and found its force constants by perturbation theory, at 500 eV and Γ. They were interpolated to 4×4×4 wavevectors, with the long-ranged forces of the Born charges. A mode's diffusivity sums its couplings to the others by the heat flux, and we gave that sum's delta function a Gaussian's standard deviation of 1.4 meV, which is four spacings of the lower half of the modes. The modes have Bose–Einstein statistics, and the structure is frozen at every temperature. Anharmonicity, the long free paths of sound waves, any electrons' heat and a film's interfaces are left out.", "known_error": "It usually reads low, and it failed its check on films. For about 55 bulk oxide glasses at room temperature, it gave a median 0.8 of the measured value, and 0.65 to 1.1 for eight in ten. About a quarter of those were measured as diffusivities, which we multiplied by our own heat capacities. For 19 oxide and nitride films the median was 0.8 too, but that range was 0.5 to 1.6, and it predicted the changes between one laboratory's films no better than assuming none. In–Zn and In–Ga–Zn oxides read 0.45 to 0.75, and no oxide of Hf or Zr could be checked. Other temperatures are nearly unchecked, and the cold values can be much lower still, as Si₃N₄'s was at 100 K.", "at_300_k_w_per_m_k": 0.895, "along_x_y_and_z_at_300_k_w_per_m_k": [0.773, 1.0, 0.906], "by_temperature_w_per_m_k": {"100 K": 0.437, "150 K": 0.615, "200 K": 0.74, "250 K": 0.829, "300 K": 0.895, "400 K": 0.98, "500 K": 1.03, "600 K": 1.06}}, "dielectric_response": {"method": "Perturbation theory in r²SCAN+rVV10 by our DFT code, on a shifted 2×2×2 mesh, with the ions' part from the harmonic modes at Γ. One soft mode can dominate that part in a cell.", "known_error": "These weren't themselves checked against measurements. In 356 oxide cells both constants were a median 2% above those of a method in VASP, whose static constant erred by about 25% against measured oxides. That one was 1.6 to 1.8 times too high for five of nine films with much La or Zr, and only 0.4 to 0.6 of the four highest measured constants, those of Nb₂O₅, SrTa₂O₆, LaLuO₃ and a bismuth borate.", "electronic_dielectric_constant": 3.04, "static_dielectric_constant": 10.1, "mean_born_charges_e": {"Al": 2.76, "O": -1.92, "Si": 3.16, "Y": 3.64}}, "run_times": ["r²SCAN+rVV10 relaxation, perturbation theory with a field and Allen–Feldman sums in our DFT code (98 atoms): 394 s on 16 vCPUs (AMD EPYC)."]}